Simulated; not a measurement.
{"formula": "Na3(H2SO4)(HSO4)3", "space_group": "P1", "property": "refractive index and optical absorption", "method": {"name": "r²SCAN by independent particles, moved to HSE06's gap, without excitons, local fields, phonons or spin–orbit coupling", "program": "dft", "known_error": "In our tests on 54 crystals with direct gaps over 1.2 eV, it missed the refractive index measured below the gap by 3% on average, while Abbe numbers were about a quarter too high, and absorption near the edge was often only half the measured."}, "notes": ["The onsets share the error of HSE06's gap. In our tests on 19 crystals other than halides to which it gave over 6 eV, HSE06 missed the measured gap, mostly an edge of absorption, by 0.65 eV on average, and was usually too narrow.", "The remaining notes are on the crystal's structure and ground state.", "The gap in r²SCAN is typically 20 to 30% too narrow, by our tests."], "structure": {"cell": {"a": 5.684, "b": 6.983, "c": 8.679, "alpha": 104.84, "beta": 92.02, "gamma": 105.62}, "sites": [["Na", "1a", 0, 0, 0], ["Na", "1a", 0.1793, 0.3587, 0.4071], ["Na", "1a", 0.3818, 0.7388, 0.8354], ["H", "1a", 0.0524, 0.9807, 0.5415], ["H", "1a", 0.339, 0.7625, 0.2853], ["H", "1a", 0.6021, 0.4897, 0.0481], ["H", "1a", 0.6876, 0.3946, 0.4213], ["H", "1a", 0.7713, 0.2467, 0.7818], ["S", "1a", 0.3963, 0.2237, 0.753], ["S", "1a", 0.5343, 0.046, 0.2382], ["S", "1a", 0.8582, 0.6953, 0.5895], ["S", "1a", 0.9771, 0.5091, 0.0712], ["O", "1a", 0.056, 0.6069, 0.6104], ["O", "1a", 0.0569, 0.6737, 0.9939], ["O", "1a", 0.1428, 0.5353, 0.2127], ["O", "1a", 0.2336, 0.1979, 0.6093], ["O", "1a", 0.3118, 0.0564, 0.827], ["O", "1a", 0.3262, 0.1249, 0.2163], ["O", "1a", 0.4405, 0.429, 0.8651], ["O", "1a", 0.4637, 0.8953, 0.3445], ["O", "1a", 0.6056, 0.9369, 0.0895], ["O", "1a", 0.6387, 0.5263, 0.4854], ["O", "1a", 0.6457, 0.2114, 0.6876], ["O", "1a", 0.7299, 0.5242, 0.14], ["O", "1a", 0.7459, 0.2118, 0.3367], ["O", "1a", 0.7717, 0.7954, 0.7336], ["O", "1a", 0.9287, 0.8422, 0.4835], ["O", "1a", 0.9285, 0.3025, 0.9595]], "relaxed_in": "r²SCAN", "starting_structure": "a guess, made by putting other elements into another crystal's structure, and relaxing or resizing it with learned potentials"}, "values": {"refractive_index_at_long_wavelengths": 1.52, "electronic_permittivity": 2.31, "refractive_index_at_589_nm": 1.53, "refractive_index_at_589_nm_by_polarisation": {"at 43° from c": 1.51, "at 36° from b": 1.52, "at 55° from c": 1.56}, "birefringence_at_long_wavelengths": 0.047, "birefringence_at_589_nm": 0.048, "abbe_number": 88, "onset_of_direct_absorption_at_1_per_μm_eV": 8.91, "onset_above_band_gap_eV": 1.14, "onset_of_direct_absorption_at_10_per_μm_eV": 9.83, "direct_absorption_at_589_nm_per_μm": 0, "efficiency_of_an_ideal_solar_cell_0.5_μm_thick_by_direct_absorption_percent": 0.0}, "ground_state": {"method": "r²SCAN", "program": "dft", "energy_above_hull_meV_per_atom": 1, "magnetic_order": "none"}, "notes_on_the_results": {"notes": ["Every transition is moved up by 1.21 eV, which makes the least direct gap 7.78 eV, as in HSE06. That is also its band gap, to within 0.02 eV.", "The transition across r²SCAN's least direct gap, at Γ, is forbidden or nearly so: its Kane energy 2|p|²/m is under 0.01 eV. The first transition at that point whose mean Kane energy is 1 eV or more lies 1.65 eV higher.", "Direct absorption that is under 1 per μm, but can still matter in a thick piece, begins at the least direct gap of 7.78 eV.", "Some polarisation reaches 1 per μm at 8.73 eV, and at 9.13 eV all of them do, a spread of 0.39 eV. The first polarisation lies at 22° from a and the last at 24° from c, 88° apart.", "Up to 15 eV, the mean ε₂, smoothed by 0.1 eV, has a peak of 3.6 at 11.4 eV."]}, "run_times": {"this_property": ["HSE06 single point with band energies (28 atoms, 24 k-points, bands at 5 k-points): 46 s on 16 vCPUs (Intel Xeon).", "r²SCAN single point with independent-particle optics (28 atoms, 60 k-points, 159 bands, k·p interpolation between the k-points): 68 s on 16 vCPUs (Intel Xeon).", "r²SCAN single point with independent-particle optics (28 atoms, 60 k-points, 1 k-point for the optics, 57 empty bands): 27 s on 16 vCPUs (Intel Xeon).", "Together these used 38 vCPU-minutes."]}}